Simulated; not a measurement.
{"formula": "RbAgZnCl4", "space_group": "P2_1/m", "property": "spin–orbit splittings at the band edges", "method": {"name": "r²SCAN with spin–orbit coupling", "program": "dft", "known_error": "In our tests on 11 semiconductors with no atom heavier than tellurium, r²SCAN's split-off energies were typically 5% under the measured ones (in Carrier and Wei, arXiv:cond-mat/0403409), while its gaps are usually too narrow, and its spin splittings have had only one test against measurement (Sakano et al., arXiv:1205.3005)."}, "notes": ["The bands, and so the gap, were made self-consistent with spin–orbit coupling, with no atom moved.", "The crystal has an inversion, which with time reversal keeps every level twofold, so no band's spins are split.", "Coordinates of k are in the reciprocal axes of the conventional cell.", "The remaining notes are on the crystal's structure and ground state.", "r²SCAN+rVV10 puts Cu's and Ag's filled d levels too high, so such a compound's gap is typically 1 to 2 eV too narrow, and can close."], "structure": {"cell": {"a": 6.188, "b": 6.965, "c": 8.809, "beta": 107.67}, "sites": [["Rb", "2e", 0.2458, 0.25, 0.4331], ["Ag", "2e", 0.3156, 0.25, 0.9684], ["Zn", "2e", 0.7094, 0.25, 0.8194], ["Cl", "2e", 0.8509, 0.25, 0.6131], ["Cl", "2e", 0.9618, 0.25, 0.0615], ["Cl", "4f", 0.4582, -0.0006, 0.7819]], "relaxed_in": "r²SCAN+rVV10", "starting_structure": "a calculated one from the Alexandria database"}, "values": {"r²SCAN_gap_without_the_coupling_eV": 3.62, "r²SCAN_gap_with_the_coupling_eV": 3.59, "valence_top_at": "zone-boundary point k = (0, 0, 0.5)", "conduction_bottom_at": "Γ", "valence_spin_splitting_meV": 0, "valence_spin_splitting_coefficient_α_eV_Å": 0, "conduction_spin_splitting_meV": 0, "conduction_spin_splitting_coefficient_α_eV_Å": 0}, "ground_state": {"method": "r²SCAN+rVV10", "program": "dft", "energy_above_hull_meV_per_atom": 17, "magnetic_order": "none"}, "notes_on_the_results": {"notes": ["Without the coupling, neither edge is a threefold level that lies clear of the other bands, so no split-off energy is given."]}, "run_times": {"this_property": ["r²SCAN single point (14 atoms, 24 k-points): 18 s on 4 vCPUs (Intel Xeon).", "r²SCAN single point (14 atoms, 120 k-points): 12 s on 16 vCPUs (Intel Xeon).", "r²SCAN single point with band energies (14 atoms, 24 k-points, bands at 85 k-points): 17 s on 16 vCPUs (Intel Xeon).", "r²SCAN single point with band energies (14 atoms, 24 k-points, bands at 30 k-points): 26 s on 4 vCPUs (Intel Xeon).", "r²SCAN+SOC single point with band energies (14 atoms, 24 k-points, with a search for the band edges over many further k-points): 14 s on 16 vCPUs (Intel Xeon).", "Together these used 14 vCPU-minutes."]}}